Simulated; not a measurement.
{"formula": "Ca2LaTaN4", "space_group": "Pmn2_1", "property": "Seebeck coefficient against doping and temperature", "of": {"carriers": "electrons"}, "method": {"name": "Boltzmann equation at a constant relaxation time, on r²SCAN's bands with spin–orbit coupling", "program": "The DFT code and BoltzTraP2 26.3.1", "known_error": "In our only tests with gaps over 1 eV in r²SCAN, on three oxides and TiCoSb, whose gaps reach 2.2 eV, it fell short of all 14 measured coefficients, typically by a third."}, "notes": ["BoltzTraP2 interpolated the bands from 169 k-points that symmetry leaves distinct, and misses further points near the edges by about 1 meV.", "Each mass is that of one parabolic band with as many electrons and the same conductivity or Seebeck coefficient.", "The values without an axis are for grains of all orientations side by side.", "While one sign of carrier conducts, the coefficient depends on how the relaxation time changes with energy, and not on its length. The second set of values has scattering in proportion to the density of states, which in doped crystals missed measurements by more, nearly always falling short, and sometimes had the wrong sign.", "Doping only moves the Fermi level in the static crystal's bands, which is crude at 10²¹ per cm³. Phonon drag and polarons are left out, and whether the crystal can be so doped or so heated isn't calculated.", "The remaining notes are on the crystal's structure and ground state.", "The gap in r²SCAN is typically 20 to 30% too narrow, by our tests."], "caution": "Some of these results are doubtful; see the notes after them.", "values": {"net_doping_per_cm3": [1e+18, 1e+19, 1e+20, 1e+21], "seebeck_coefficient_microvolt_per_K": {"300 K": [-522, -325, -144, -44], "600 K": [-616, -418, -228, -89], "900 K": [-678, -480, -286, -126]}, "seebeck_coefficient_with_scattering_by_density_of_states_microvolt_per_K": {"300 K": [-474, -280, -106, -15], "600 K": [-557, -359, -168, -32], "900 K": [-607, -409, -215, -56]}, "seebeck_coefficient_by_axis_microvolt_per_K": {"a": {"300 K": [-524, -328, -147, -52], "600 K": [-627, -430, -240, -95], "900 K": [-689, -491, -297, -127]}, "b": {"300 K": [-522, -325, -141, -34], "600 K": [-601, -403, -210, -88], "900 K": [-664, -466, -273, -133]}, "c": {"300 K": [-521, -324, -144, -44], "600 K": [-616, -418, -228, -87], "900 K": [-677, -480, -286, -124]}}, "conductivity_over_relaxation_time_1e18_per_ohm_m_s": {"300 K": [0.026, 0.26, 2.6, 22], "600 K": [0.025, 0.25, 2.5, 21], "900 K": [0.024, 0.24, 2.3, 20]}, "conductivity_over_relaxation_time_by_axis_1e18_per_ohm_m_s": {"a": {"300 K": [0.016, 0.16, 1.6, 17], "600 K": [0.016, 0.16, 1.6, 16], "900 K": [0.016, 0.16, 1.6, 15]}, "b": {"300 K": [0.015, 0.15, 1.5, 8.3], "600 K": [0.014, 0.14, 1.4, 8.9], "900 K": [0.012, 0.12, 1.2, 9.0]}, "c": {"300 K": [0.048, 0.48, 4.7, 41], "600 K": [0.046, 0.46, 4.5, 39], "900 K": [0.043, 0.43, 4.2, 36]}}, "fermi_level_above_the_conduction_band_bottom_eV": {"300 K": [-0.09, -0.03, 0.05, 0.25], "600 K": [-0.24, -0.12, 0.02, 0.24], "900 K": [-0.41, -0.23, -0.04, 0.21]}, "conductivity_mass_in_electron_masses": {"300 K": [1.1, 1.1, 1.1, 1.3], "600 K": [1.1, 1.1, 1.1, 1.3], "900 K": [1.2, 1.2, 1.2, 1.4]}, "seebeck_mass_in_electron_masses": {"300 K": [1.2, 1.2, 1.2, 1.5], "600 K": [1.3, 1.3, 1.3, 1.6], "900 K": [1.4, 1.4, 1.4, 1.6]}, "highest_power_factor_over_relaxation_time_1e10_W_per_m_K2_s": {"300 K": 5.5, "600 K": 17, "900 K": 32}, "doping_at_that_power_factor_per_cm3": {"300 K": 1e+20, "600 K": 8e+20, "900 K": 1e+21}, "seebeck_coefficient_at_that_power_factor_microvolt_per_K": {"300 K": -131, "600 K": -100, "900 K": -126}, "gap_of_these_bands_eV": 2.51}, "structure": {"cell": {"a": 7.709, "b": 6.746, "c": 5.414}, "sites": [["Ca", "4b", 0.2468, 0.1661, 0], ["La", "2a", 0, 0.3498, 0.4983], ["Ta", "2a", 0, 0.6813, 0.0288], ["N", "2a", 0, 0.3929, 0.9641], ["N", "2a", 0, 0.6822, 0.3834], ["N", "4b", 0.2187, 0.8173, 0.9446]], "relaxed_in": "r²SCAN", "starting_structure": "a calculated one from the Alexandria database"}, "ground_state": {"method": "r²SCAN", "program": "dft", "energy_above_hull_meV_per_atom": 0, "magnetic_order": "none"}, "notes_on_the_results": {"notes": ["The bands have a gap of 2.51 eV, against a gap of 2.53 eV without spin–orbit coupling. r²SCAN puts empty f bands too low and filled ones too high, so these results would be unreliable if the narrow f bands of La lay near a band edge, which this calculation doesn't tell.", "Within 0.3 eV of their bottom, the conduction bands have minima at the zone-boundary point k = (0, 0.5, 0) (one valley), at Γ (one valley, 0.24 eV higher) and at a point near k = (0, 0.17, 0) (2 valleys, in one spin–orbit branch, 0.27 eV higher). Here k is in the reciprocal axes of the conventional cell. Valleys with a barrier of under 15 meV between them count as one. Where the coupling parts the spins, a valley that is named for a point may lie beside it.", "The highest power factor is sought among the dopings of 10¹⁷ to 10²¹ per cm³ that give the coefficient the carriers' own sign, and leave the Fermi level within 0.5 eV of the gap. At 900 K it is still rising at one of those limits."]}, "run_times": {"this_property": ["r²SCAN+SOC single point with band energies, 3 runs (16 atoms, 36 k-points): from 38 s (bands at 47 k-points) to 60 s (bands at 110 k-points) on 16 vCPUs, summing to 2.5 min.", "BoltzTraP2, band interpolation and Boltzmann transport (16 atoms, 32 bands, 169 irreducible k-points): 8 s on 4 vCPUs (AMD EPYC).", "BoltzTraP2, band interpolation and search for valleys (16 atoms, 32 bands, 169 irreducible k-points): 3 s on 4 vCPUs (AMD EPYC).", "Together these used 40 vCPU-minutes."]}}